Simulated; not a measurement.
{"formula": "Ba8P4OF2", "space_group": "I4/mmm", "property": "refractive index and optical absorption", "method": {"name": "r²SCAN+rVV10 by independent particles, moved to HSE06's gap, without excitons, local fields, phonons or spin–orbit coupling", "program": "dft", "known_error": "In our tests on 54 crystals with direct gaps over 1.2 eV, it missed the refractive index measured below the gap by 3% on average, while Abbe numbers were about a quarter too high, and absorption near the edge was often only half the measured."}, "notes": ["The onsets share the error of HSE06's gap. In our tests on 150 semiconductors to which it gave 1 to 4 eV, HSE06 missed the measured gap by 0.3 eV on average, and was up to about 1 eV too narrow in ionic ones.", "Coordinates of k are in the reciprocal axes of the conventional cell."], "caution": "Some of these results are doubtful; see the notes after them.", "values": {"refractive_index_at_long_wavelengths": 2.57, "electronic_permittivity": 6.62, "refractive_index_at_589_nm": 2.9, "refractive_index_at_589_nm_by_polarisation": {"across c": 2.91, "along c": 2.9}, "birefringence_at_long_wavelengths": 0.078, "birefringence_at_589_nm": 0.008, "abbe_number": null, "onset_of_direct_absorption_at_1_per_μm_eV": 1.44, "onset_above_band_gap_eV": 0.17, "onset_of_direct_absorption_at_10_per_μm_eV": 2.78, "direct_absorption_at_589_nm_per_μm": 5.7, "efficiency_of_an_ideal_solar_cell_0.5_μm_thick_by_direct_absorption_percent": 27.7}, "structure": {"cell": {"a": 5.038, "c": 35.313}, "sites": [["Ba", "4c", 0, 0.5, 0], ["Ba", "4d", 0, 0.5, 0.25], ["Ba", "4e", 0, 0, 0.0861], ["Ba", "4e", 0, 0, 0.3457], ["P", "4e", 0, 0, 0.1788], ["P", "4e", 0, 0, 0.4352], ["O", "2a", 0, 0, 0], ["F", "4e", 0, 0, 0.2733]], "relaxed_in": "r²SCAN+rVV10", "starting_structure": "a calculated one from the Open Quantum Materials Database"}, "ground_state": {"method": "r²SCAN+rVV10", "program": "dft", "energy_above_hull_meV_per_atom": 53, "magnetic_order": "none"}, "notes_on_the_results": {"notes": ["Every transition is moved up by 0.50 eV, which makes the least direct gap 1.27 eV, as in HSE06. That is also its band gap.", "The transition across r²SCAN+rVV10's least direct gap, at the zone-boundary point k = (0, 0, 1), is forbidden or nearly so: its Kane energy 2|p|²/m is under 0.01 eV. The first transition at that point whose mean Kane energy is 1 eV or more lies 0.15 eV higher.", "Some polarisation reaches 1 per μm at 1.43 eV, and at 1.99 eV all of them do, a spread of 0.56 eV. By axis, it is first reached at 1.43 eV across c and 1.99 eV along c.", "Up to 8 eV, the mean ε₂, smoothed by 0.1 eV, has peaks of 8.0 at 3.2 eV and 8.3 at 4.6 eV.", "Light of 589 nm lies above the direct gap, so the index there is the real part of a complex one, which we haven't tested and which can change fast with the wavelength. The mean index rises by 0.1876 from 656 to 486 nm, for an Abbe number of 10.1, which doesn't count, since the crystal absorbs at or near those wavelengths.", "Sunlight (AM1.5G) offers 36.7 mA/cm² above the band gap of 1.27 eV, of which a film 500 nm thick on a mirror, with no reflection at its front, absorbs 31.0. With only the radiative loss of a perfect absorber with that gap, a film's efficiency would be 27.7%.", "The remaining notes are on the crystal's structure and ground state.", "At its size, the gap in r²SCAN+rVV10 is typically 20 to 40% too narrow, by our tests, and can be under half the real one."]}, "run_times": {"this_property": ["HSE06 single point with band energies (15 atoms, 49 k-points, bands at 3 k-points): 24 s on 16 vCPUs (AMD EPYC).", "r²SCAN+rVV10 single point with independent-particle optics (15 atoms, 81 k-points, 179 bands, k·p interpolation between the k-points): 2.1 min on 4 vCPUs (Intel Xeon).", "r²SCAN+rVV10 single point with independent-particle optics (15 atoms, 81 k-points, 1 k-point for the optics, 64 empty bands): 54 s on 4 vCPUs (AMD EPYC).", "Together these used 18 vCPU-minutes."]}}